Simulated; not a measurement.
{"material": "amorphous Ga₆₁Sn₂₉Ge₁₀ oxide", "family": "amorphous oxide semiconductors", "design": {"base": "Ga", "second": "Sn", "second_percent": 29, "third": "Ge", "third_percent": 10, "fourth": null, "fourth_percent": 0}, "nominal_atomic_percent": {"Ga": 22.63, "Ge": 3.71, "O": 62.89, "Sn": 10.76}, "method": "One cell of this glass, which learned potentials quenched from the melt and DFT then relaxed. One cell's values scatter about the glass's. Springs kept the hot anions from pairing. So fast a quench leaves more disorder than a real glass has, and the composition may really crystallise or unmix. VASP then calculated the cells in r²SCAN+rVV10 at one k-point, without spin. A cell counts as relaxed if no force is over 0.15 eV/Å. A learned potential proposes how the ions follow a strain or a field, and directions in which it slides are pinned. That can leave one cell's modulus a fifth too high. The moduli are Voigt's averages, an upper bound. Neighbours are counted within 1.32 times the cation's usual distance to its three nearest anions, and their means are over the cations. The mean bond length averages each kind of bond's median. The formation energy is from the elements' crystals and molecules, whose runs had their own cutoff and k-meshes, with no correction. The electrons' responses are plain r²SCAN's. The spectrum is of independent electrons on a finer mesh, with the empty bands raised by HSE06's shift. Tauc's line is fitted where α is 30,000 to 200,000 per cm, and no gap is given where it ends well below the cells' lowest transitions. The index is at 633 nm, from ε∞ in a finite field, with that spectrum's dispersion.", "check_against_measurements": {"summary": "Against measurements on dense films and bulk glasses of oxides and oxynitrides, this method's mean error, and its root-mean-square error in a change, were: density 1% low and 5% (45 cases); Young's modulus 18% low and 21% (29 cases); index 1% high and 3% (34 cases); dielectric constant κ 3% low and 37% (76 cases); Tauc gap 13% low and 23% (31 cases, and 1 with no value). Over amorphous materials of all sorts, they were 1% high and 2% for 50 bond lengths, and 1% high and 13% for 53 coordination numbers. No formation energy or thermal conductivity was compared.", "properties": {"density": {"bar": "met", "least_change_taken_as_resolved": "12%"}, "Young's modulus": {"bar": "missed, with an error in a change of 21% (23% among films), against a bar of 11% and 64% for predicting no change", "least_change_taken_as_resolved": "26%"}, "refractive index": {"bar": "missed, with an error in a change of 4.1% among films, against a bar of 3.5% and 19% for predicting no change", "least_change_taken_as_resolved": "7%"}, "dielectric constant κ": {"bar": "missed, with an error in a change of 37% (45% among films), against a bar of 15% and 90% for predicting no change", "least_change_taken_as_resolved": "57%"}, "mean bond length": {"bar": "missed, with an error in a change of 2.7% among films, against a bar of 2% and 22% for predicting no change", "least_change_taken_as_resolved": "4%"}, "mean coordination number": {"bar": "missed, with an error in a change of 13% (15% among films), against a bar of 10% and 69% for predicting no change", "least_change_taken_as_resolved": "17%"}}}, "atoms_in_the_cell": {"Ga": 22, "Ge": 4, "O": 63, "Sn": 11}, "density_g_per_cm3": 5.619, "youngs_modulus_gpa": 108.814, "mean_coordination": 5.0, "mean_bond_length_angstrom": 1.943, "formation_energy_ev_per_atom": -1.882, "static_dielectric_constant": 12.154, "refractive_index": 1.939, "bulk_modulus_gpa": 88.465, "shear_modulus_gpa": 42.013, "electronic_dielectric_constant": 3.632, "hse06_gap_between_levels_at_gamma_ev": 3.087, "failures": [], "structure_from_the_learned_potential": {"cubic_cell_side_angstrom": 10.745, "positions_angstrom": {"Ga": [[0.841, 5.956, 8.448], [8.319, 1.666, 10.07], [3.839, 1.392, 3.47], [1.972, 8.125, 2.331], [4.479, 8.427, 8.745], [9.463, 0.055, 1.691], [8.938, 5.036, 8.32], [5.728, 4.236, 1.069], [5.098, 6.381, 6.067], [6.053, 3.33, 4.612], [2.114, 7.282, 5.539], [4.48, 6.729, 1.203], [6.664, 9.256, 6.623], [10.325, 8.357, 10.323], [9.4, 8.176, 7.237], [0.15, 4.972, 4.381], [1.404, 0.145, 0.941], [6.778, 1.23, 2.042], [0.909, 2.004, 3.747], [5.215, 0.828, 8.507], [3.589, 1.887, 0.108], [7.358, 5.785, 3.632]], "Ge": [[6.935, 3.009, 7.393], [1.644, 9.002, 7.824], [2.76, 10.03, 5.057], [8.281, 6.085, 0.435]], "O": [[7.858, 5.164, 9.764], [1.705, 7.216, 7.436], [4.141, 3.389, 5.174], [7.017, 5.726, 1.631], [2.69, 4.642, 8.1], [5.52, 2.116, 3.219], [9.869, 6.425, 7.597], [1.914, 8.763, 4.072], [10.586, 9.978, 0.398], [1.546, 3.932, 5.308], [1.871, 1.371, 10.376], [9.643, 2.563, 0.444], [1.597, 4.032, 0.242], [4.292, 10.303, 4.17], [1.467, 5.343, 3.033], [8.518, 3.671, 7.235], [10.43, 3.408, 3.418], [6.881, 1.826, 8.771], [0.423, 0.863, 2.31], [6.075, 10.254, 2.14], [3.478, 6.14, 5.085], [1.175, 10.334, 6.759], [5.604, 8.076, 5.56], [1.194, 2.311, 7.747], [7.681, 8.259, 7.68], [4.57, 5.008, 2.385], [10.488, 1.273, 5.083], [3.594, 0.839, 1.676], [9.216, 5.824, 3.988], [7.508, 3.899, 3.503], [2.644, 6.77, 1.252], [9.875, 1.498, 9.009], [2.416, 1.015, 4.83], [4.532, 3.367, 10.502], [9.327, 9.653, 3.141], [7.96, 0.399, 0.584], [9.596, 8.848, 5.519], [6.16, 5.279, 5.025], [2.467, 9.43, 1.154], [4.597, 8.132, 2.43], [8.736, 0.306, 6.78], [8.437, 1.321, 2.988], [5.832, 4.355, 7.69], [2.822, 9.213, 9.054], [7.048, 2.875, 1.023], [2.541, 2.734, 3.01], [4.676, 6.744, 7.904], [0.471, 6.719, 5.035], [7.517, 7.662, 3.53], [5.221, 5.703, 10.611], [4.064, 2.054, 7.851], [9.602, 5.151, 1.267], [0.623, 6.797, 10.148], [5.387, 9.867, 7.841], [4.74, 0.504, 10.247], [8.705, 7.729, 0.15], [6.967, 10.177, 5.001], [10.634, 4.442, 8.876], [0.208, 7.528, 2.129], [10.636, 8.934, 8.517], [6.568, 2.182, 5.937], [4.923, 8.269, 10.549], [3.038, 8.836, 6.328]], "Sn": [[3.127, 4.514, 3.783], [0.899, 5.668, 1.109], [0.516, 2.811, 9.825], [4.478, 9.81, 0.969], [9.736, 7.757, 3.824], [5.932, 8.947, 3.74], [4.461, 4.879, 8.993], [2.766, 3.066, 6.728], [8.874, 0.051, 4.783], [10.535, 1.025, 7.139], [8.883, 3.324, 2.175]]}}, "structure_relaxed_by_dft": {"cubic_cell_side_angstrom": 10.694, "positions_angstrom": {"Ga": [[0.894, 5.861, 8.396], [8.232, 1.672, 10.049], [3.815, 1.397, 3.479], [2.025, 8.064, 2.37], [4.51, 8.366, 8.721], [9.43, 0.097, 1.674], [8.903, 5.002, 8.244], [5.722, 4.213, 1.034], [5.085, 6.346, 6.046], [6.026, 3.327, 4.549], [2.12, 7.278, 5.517], [4.501, 6.699, 1.186], [6.688, 9.229, 6.614], [10.327, 8.34, 10.297], [9.391, 8.117, 7.199], [0.132, 4.977, 4.388], [1.438, 0.157, 1.007], [6.739, 1.212, 1.993], [0.906, 2.046, 3.786], [5.193, 0.815, 8.499], [3.544, 1.888, 0.129], [7.3, 5.799, 3.586]], "Ge": [[6.916, 2.968, 7.309], [1.691, 8.943, 7.806], [2.66, 10.061, 5.146], [8.238, 6.077, 0.387]], "O": [[7.806, 5.124, 9.684], [1.74, 7.163, 7.412], [4.13, 3.379, 5.132], [6.965, 5.749, 1.585], [2.648, 4.576, 8.031], [5.475, 2.138, 3.12], [9.881, 6.361, 7.519], [1.854, 8.8, 4.095], [10.555, 9.981, 0.39], [1.509, 3.891, 5.274], [1.855, 1.331, 10.306], [9.65, 2.452, 0.507], [1.611, 3.986, 0.242], [4.193, 10.302, 4.203], [1.451, 5.329, 3.023], [8.512, 3.614, 7.157], [10.356, 3.412, 3.435], [6.836, 1.819, 8.712], [0.45, 0.844, 2.388], [5.99, 10.206, 2.158], [3.472, 6.131, 5.031], [1.188, 10.258, 6.682], [5.583, 8.05, 5.568], [1.171, 2.249, 7.717], [7.661, 8.148, 7.647], [4.589, 4.99, 2.373], [10.402, 1.283, 5.096], [3.469, 0.81, 1.687], [9.157, 5.828, 3.945], [7.442, 3.91, 3.412], [2.657, 6.699, 1.244], [9.775, 1.489, 8.97], [2.409, 1.145, 4.961], [4.524, 3.331, 10.431], [9.261, 9.628, 3.112], [7.885, 0.359, 0.58], [9.54, 8.825, 5.483], [6.148, 5.259, 4.999], [2.437, 9.325, 1.109], [4.488, 8.088, 2.475], [8.641, 0.256, 6.769], [8.38, 1.341, 2.978], [5.801, 4.311, 7.607], [2.861, 9.192, 9.043], [7.056, 2.857, 0.934], [2.531, 2.739, 2.98], [4.645, 6.685, 7.877], [0.467, 6.724, 5.013], [7.437, 7.669, 3.488], [5.198, 5.665, 10.513], [4.03, 2.007, 7.798], [9.558, 5.117, 1.219], [0.646, 6.755, 10.081], [5.411, 9.809, 7.848], [4.756, 0.521, 10.26], [8.677, 7.719, 0.113], [6.9, 10.161, 4.975], [10.57, 4.388, 8.867], [0.228, 7.518, 2.101], [10.624, 8.921, 8.473], [6.567, 2.141, 5.84], [4.952, 8.215, 10.536], [3.073, 8.809, 6.338]], "Sn": [[3.126, 4.515, 3.744], [0.91, 5.637, 1.091], [0.507, 2.758, 9.787], [4.425, 9.755, 0.971], [9.696, 7.755, 3.78], [5.842, 8.922, 3.757], [4.428, 4.817, 8.916], [2.723, 2.956, 6.643], [8.797, 0.078, 4.746], [10.441, 0.98, 7.126], [8.859, 3.322, 2.156]]}}, "run_times": ["melt and quench on the learned potential PET-MAD-S 1.6 (with VASP's single points, to correct its pressure), 6 runs (97 to 102 atoms): 2,417 to 4,539 s each on 16 vCPUs (AMD EPYC, Intel Xeon).", "r²SCAN+rVV10 relaxation in VASP, 6 runs (97 to 102 atoms): 725 to 2,841 s each on 16 vCPUs (AMD EPYC).", "r²SCAN response to a field in VASP, 4 runs (97 to 102 atoms): 2,376 to 3,998 s each on 16 vCPUs (AMD EPYC).", "r²SCAN+rVV10 force constants in VASP, 4 runs (97 to 102 atoms): 1,511 to 3,268 s each on 16 vCPUs (AMD EPYC).", "r²SCAN+rVV10 elastic constants in VASP, 6 runs (97 to 102 atoms): 1,911 to 3,007 s each on 16 vCPUs (AMD EPYC).", "HSE06 levels in VASP, 4 runs (97 to 102 atoms): 265 to 453 s each on 16 vCPUs (AMD EPYC, Intel Xeon).", "r²SCAN optical spectrum in VASP, 4 runs (97 to 102 atoms): 1,542 to 2,982 s each on 16 vCPUs (AMD EPYC)."]}